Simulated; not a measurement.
{"formula": "Sr2Ge", "space_group": "Pnma", "property": "lattice thermal conductivity", "of": {"temperature_K": 300}, "method": {"name": "the phonons' Boltzmann equation with three-phonon, four-phonon and isotope scattering, and wave-like tunnelling between branches, on forces from r²SCAN", "program": "The DFT code, phono3py 4.13 and FourPhonon 1.3, with our own scripts for the force constants", "known_error": "In our test of r²SCAN near 300 K on 44 crystals that are bonded in three dimensions, it lay typically 13% above single crystals' measured values and 50% above polycrystals', and one in ten was off by a factor of 2."}, "notes": ["The conductivity is a mean over directions, for the perfect lattice as it is at 0 K, whether or not that survives to this temperature.", "The force constants were fitted to the forces in 118 randomly displaced supercells, with Born charges found by perturbation theory with r²SCAN.", "The strongest bonds set the cubic forces' share, which says little of a loosely held atom.", "The carriers' medians are weighted by the heat that each mode carries, and that of the free path needn't be the product of the other two. These medians follow whichever modes still carry the heat, so more scattering can raise them.", "Branches are counted from the lowest at each wavevector.", "The phonons' mesh has 637 wavevectors, and a listed mode's share of the heat is that of all its equivalent wavevectors together. The modes nearest Γ also stand for the longer waves that the mesh misses, so their shares, and those of the lowest frequencies, depend on the mesh.", "Tunnelling between branches is in the conductivity, and is left out of the shares of the heat and of the medians.", "The grains' walls are taken to scatter every phonon. The values by axis within one grain have the bulk crystal's tunnelling.", "An element's sites are numbered in the order in which the structure lists them.", "Wavevectors q are in the reciprocal axes of the conventional cell."], "structure": {"cell": {"a": 8.161, "b": 5.166, "c": 9.586}, "sites": [["Sr", "4c", 0.018, 0.25, 0.1737], ["Sr", "4c", 0.1502, 0.25, 0.5793], ["Ge", "4c", 0.2533, 0.25, 0.8994]], "relaxed_in": "r²SCAN", "starting_structure": "a measured one from the Crystallography Open Database"}, "values": {"conductivity_W_per_m_K": 1.2, "conductivity_by_axis_W_per_m_K": {"a": 1.2, "b": 1.2, "c": 1.3}, "isotopically_pure_conductivity_W_per_m_K": 1.2, "conductivity_in_100_nm_grains_W_per_m_K": 1.0, "conductivity_by_axis_within_one_100_nm_grain_W_per_m_K": {"a": 0.98, "b": 1.0, "c": 1.1}, "frequency_below_which_heat_is_carried_in_100_nm_grains_cm-1": {"50%": 48, "90%": 118}, "percent_of_heat_by_the_lowest_three_branches_in_100_nm_grains": 49, "lattice_thermal_diffusivity_mm2_per_s": 1.0, "isochoric_heat_capacity_MJ_per_m3_K": 1.2, "heat_carriers": {"median_free_path_nm": 9.2, "median_speed_km_per_s": 1.7, "median_lifetime_ps": 5.8, "percent_of_heat_capacity_that_carries_half_the_heat": 1.8}, "frequency_below_which_heat_is_carried_cm-1": {"50%": 39, "90%": 114}, "percent_of_heat_by_frequency_cm-1": {"0 to 20": 23, "20 to 40": 28, "40 to 60": 15, "60 to 80": 9, "80 to 100": 9, "100 to 120": 7, "120 to 140": 5, "over 140": 3}, "percent_of_heat_by_branch": {"1": 16, "2": 19, "3": 23, "4": 4, "5": 4, "6": 2, "7 to 36": 32}, "modes_that_carry_the_most_heat": [{"branch": 3, "at": "q = (0, 0, 1/7)", "equivalent_wavevectors": 2, "frequency_cm-1": 18, "speed_km_per_s": 3.6, "lifetime_ps": 41, "percent_of_heat": 2.9}, {"branch": 3, "at": "q = (0, 1/13, 0)", "equivalent_wavevectors": 2, "frequency_cm-1": 18, "speed_km_per_s": 3.6, "lifetime_ps": 39, "percent_of_heat": 2.7}, {"branch": 3, "at": "q = (0, 1/13, 1/7)", "equivalent_wavevectors": 4, "frequency_cm-1": 25, "speed_km_per_s": 3.5, "lifetime_ps": 18, "percent_of_heat": 2.1}, {"branch": 3, "at": "q = (1/7, 0, 1/7)", "equivalent_wavevectors": 4, "frequency_cm-1": 26, "speed_km_per_s": 3.3, "lifetime_ps": 18, "percent_of_heat": 2.0}, {"branch": 3, "at": "q = (1/7, 0, 0)", "equivalent_wavevectors": 2, "frequency_cm-1": 19, "speed_km_per_s": 3.2, "lifetime_ps": 26, "percent_of_heat": 1.8}, {"branch": 3, "at": "q = (1/7, 1/13, 1/7)", "equivalent_wavevectors": 8, "frequency_cm-1": 33, "speed_km_per_s": 3.4, "lifetime_ps": 8.5, "percent_of_heat": 1.8}, {"branch": 3, "at": "q = (1/7, 1/13, 0)", "equivalent_wavevectors": 4, "frequency_cm-1": 29, "speed_km_per_s": 3.7, "lifetime_ps": 10, "percent_of_heat": 1.4}, {"branch": 2, "at": "q = (1/7, 1/13, 0)", "equivalent_wavevectors": 4, "frequency_cm-1": 15, "speed_km_per_s": 1.8, "lifetime_ps": 40, "percent_of_heat": 1.4}], "heat_capacity_weighted_anharmonic_linewidth_percent_of_frequency": 2.6, "cubic_forces_at_classical_thermal_displacements_percent_of_harmonic": 19, "four_phonon_percent_of_heat_carrying_phonons_scattering": 10, "tunnelling_percent_of_conductivity": 16}, "ground_state": {"method": "r²SCAN", "program": "dft", "energy_above_hull_meV_per_atom": 0, "magnetic_order": "none"}, "notes_on_the_results": {"notes": ["The conductivity would be 9% higher without four-phonon scattering, and unchanged in the relaxation-time approximation.", "Our own correction for the longest sound waves, which phono3py's mesh samples poorly, gives 9% of the conductivity.", "Tunnelling isn't calculated again for the mean values without four-phonon scattering, with one isotope of each element and in grains, but is held at 0.20 W/(m K).", "By the fitted force constants, the lowest optical mode at Γ is 55 cm⁻¹, moving the atoms mostly along b, with 64% of its kinetic energy on Sr (48% on Sr1 and 16% on Sr2) and 36% on Ge; and the lowest mode of the waves that double the cell, at q = (0, 0, 1/2), is 32 cm⁻¹, moving the atoms mostly along b, with 73% of its kinetic energy on Sr (44% on Sr1 and 29% on Sr2) and 27% on Ge. Under 40 cm⁻¹ the fit can be off by tens of cm⁻¹, and can hide a weak instability.", "A separate calculation of its harmonic spectrum, by frozen waves, found no imaginary mode at its own wavevectors.", "The remaining notes are on the crystal's structure and ground state.", "At its size, the gap in r²SCAN is typically 20 to 40% too narrow, by our tests, and can be under half the real one."]}, "run_times": {"this_property": ["Drawing of randomly displaced supercells: 2 s on 4 vCPUs (Intel Xeon).", "r²SCAN single point, 122 runs: from 9 s (36 atoms, 8 k-points) to 49 s (60 atoms, 8 k-points) on 16 vCPUs, summing to 38 min.", "r²SCAN DFPT permittivity and Born charges with their ground state (12 atoms, 108 k-points, further k-points of its own for the field's response): 83 s on 16 vCPUs (AMD EPYC).", "phono3py and FourPhonon, phonon Boltzmann transport with three-phonon scattering and randomly sampled four-phonon processes, after a fit of force constants to given forces (12 atoms, 637 three-phonon q-points): 2.4 min on 16 vCPUs (AMD EPYC).", "Together these used 11 vCPU-hours."]}}